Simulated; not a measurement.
{"formula": "LaInO3", "space_group": "Pnma", "property": "point defect", "of": {"defect": "interstitial La"}, "method": {"name": "HSE06 supercell at one k-point, with the atoms held where r²SCAN left them after a search in PBEsol, and corrected for its size", "program": "VASP 6.6.1, with our DFT code for the band gap and the permittivities, and pydefect 0.10.1 for the correction", "known_error": "This sort of defect wasn't checked systematically, but donors' levels deeper than 0.1 eV were 0.3 eV from measured ones on average, and anion vacancies' 0.5 eV."}, "notes": ["Charges from +3 to +1 were calculated, in a supercell of 80 atoms whose images lie 11.5 Å apart. There, at one mean-value k-point, away from Γ, VASP relaxed ten defect structures with PBEsol, and then, with r²SCAN, the best at each charge that the defect held. A relaxation stops, often at its first step in the second functional, once it is predicted to gain under 4 meV more in the first or 8 meV in the second, and that gain is counted. One that runs out of steps may have up to 50 meV left. The size correction (after Kumagai and Oba) uses a static permittivity of 22 to 28 by axis.", "Where La has a partly filled d or f shell, its levels are less sure, since its structures and spins are r²SCAN's, and a hybrid too can misplace such a shell.", "The remaining notes are on the crystal's structure and ground state.", "The gap in r²SCAN is typically 20 to 30% too narrow, by our tests."], "caution": "Some of these results are doubtful; see the notes after them.", "structure": {"cell": {"a": 5.95, "b": 8.251, "c": 5.735}, "sites": [["La", "4c", 0.0533, 0.25, 0.4845], ["In", "4a", 0, 0, 0], ["O", "4c", 0.4552, 0.25, 0.6129], ["O", "8d", 0.1983, 0.5597, 0.696]], "relaxed_in": "r²SCAN", "starting_structure": "a measured one from the Crystallography Open Database"}, "values": {"host_band_gap_eV": 4.3, "stable_charges": [3, 2, 1, 0], "further_charges_may_be_stable": true, "transition_levels": [{"charges": "+3/+2", "above_valence_band_eV": 2.16, "below_conduction_band_eV": 2.15}, {"charges": "+2/+1", "above_valence_band_eV": 3.04, "below_conduction_band_eV": 1.26}, {"charges": "+1/0", "above_valence_band_eV": null, "below_conduction_band_eV": null}]}, "ground_state": {"method": "r²SCAN", "program": "our DFT code", "energy_above_hull_meV_per_atom": 0, "magnetic_order": "none"}, "notes_on_the_results": {"notes": ["VASP then ran HSE06 on four of the defect's structures and on the perfect cell, with the atoms held. Those are the states that were stable in r²SCAN or might become so, and the hybrid hasn't tested any other charge. The valence-band top is the perfect cell's highest level, moved by r²SCAN's step from its k-point to the true top, and the gap of 4.3 eV is HSE06's by our DFT code.", "As the Fermi level rises through the gap, the defect's charge goes from +3 to +2, then +1, then 0. (+3/+2) lies 2.16 eV above the valence-band top and 2.15 eV below the conduction-band bottom. (+2/+1) lies 3.04 eV above the valence-band top and 1.26 eV below the conduction-band bottom. (+1/0) isn't settled: at a charge of 0, its electron might trap itself in so polar a crystal, and no distortion that would trap it was calculated. It isn't known whether the defect can turn negative.", "Counting from the valence-band top, the study from r²SCAN's energies, in the same gap, has (+3/+2) at 2.44 eV; (+2/+1) at 3.02 eV; (+1/0) not settled.", "At a charge of +3, it has 6 O at 2.19 to 2.55 Å, and one La atom has moved 1.0 Å away from it. At a charge of +2, with one unpaired electron and 83% of the atoms' spin on two In and five O, it has 6 O at 2.31 to 2.38 Å, and one In atom has moved 3.5 Å away from it. At a charge of +1, it has 6 O at 2.32 to 2.37 Å, and one In atom has moved 3.3 Å away from it.", "Each charge's spin was chosen in PBEsol, at a k-point that splits degenerate levels, so a higher one may be the true one. Only its likeliest places were calculated, so a lower one may have been missed. At a charge of +2 and +1 it has pushed one In so far that it may have taken that atom's site, and left that atom as the interstitial. The two may then cost less apart. Only the nearest neighbours are listed, so longer bonds may be left out.", "HSE06 often makes so wide a gap too narrow, by a few tenths of an eV or, in the widest, by over 2 eV, so levels may lie further from one edge or both than is given, and one just inside the true gap may be missed.", "The remaining notes are on the crystal's structure and ground state.", "Only estimates put some other structures of this formula higher, so one may still be lower. They rest partly on a stored DFT result in our DFT code's r²SCAN, and partly on structures that a learned potential relaxed, and DFT didn't."]}, "run_times": {"this_property": ["Our DFT code, r²SCAN single point (20 atoms, 36 k-points): 11 s on 4 vCPUs (Intel Xeon 6975P-C).", "Our DFT code, HSE06 single point with band energies (20 atoms, 24 k-points, bands at 2 k-points): 52 s on 16 vCPUs (AMD EPYC).", "Our DFT code, r²SCAN single point with band energies (20 atoms, 64 k-points, bands at 4 k-points): 9 s on 4 vCPUs (AMD EPYC 9R45).", "Our DFT code, r²SCAN DFPT Γ-point phonons, permittivity and Born charges with their ground state (20 atoms, 36 k-points, further k-points of its own for the field's response): 1.9 min on 4 vCPUs (AMD EPYC 9R45).", "pydefect, finite-size charge corrections, 23 runs: 2 to 4 s each on 4 vCPUs, summing to 60 s.", "Its runs, timed or not, include those on the perfect crystal, and the semilocal search for the defect's structures."]}}